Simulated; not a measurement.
{"material": "amorphous Mg₂Nb₂O₇ on 4H-SiC", "family": "amorphous insulators on GaN and silicon carbide", "design": {"channel": "4H-SiC", "host": "Mg", "guest": "Nb", "share": 0.5, "nitrogen": 0}, "what": "one cell of amorphous Mg₂Nb₂O₇", "formula": "Mg20Nb20O70", "method": "Quenched from the melt with the learned potential PET-MAD, which also gave the vibrations, and relaxed with its cell in r²SCAN (our DFT code). The gap with vibrations is from one snapshot, so its difference from the gap at rest is noisy. A gap is at Γ. It passes over one filled level for every 20 anions, and up to as many empty ones that are spread over fewer than ten atoms. The number of empty levels that are passed over is 1 in r²SCAN, 0 in HSE06, and in dielectric-dependent PBE0 0 at rest and 2 in the snapshot. So those four gaps may not all end on the same level. With no empty level passed over in each, and the same filled ones, the gaps would be 3.83, 4.91, 5.88 and 5.56 eV. Our DFT code is version 0.2.0, and VASP is version 6.6.1, in our patched build r10. PET-MAD gives forces in two ways, as the gradient of its energy and by a quicker direct prediction, which needn't agree with it. This cell was quenched with the gradient, and the glasses in the method's own check against measurements with the direct forces. The optical permittivity is from r²SCAN in VASP.", "check_against_measurements": {"summary": "Barriers for holes were compared with 18 photoemission values from three groups, mostly of simple oxides on GaN. A change of insulator within one group's values was 0.63 eV off, against 1.03 eV for predicting no change, but among the metal oxides alone it was hardly better than predicting no change. Barriers for electrons failed the same check (1.6 eV off, no better than no change), and oxynitrides, the interface's own dipole and the other properties are unchecked.", "properties": {"barrier for holes": {"bar": "missed, with an error in a change of 0.63 eV, where 0.5 was allowed and predicting no change gives 1.03", "least_change_taken_as_resolved": "0.65 eV"}}, "failed": {"barrier for electrons": "an error in a change of 1.63 eV, against a bar of 0.50 and 1.60 for predicting no change"}}, "known_limit": "Against 12 measured cases on GaN and SiC, ten of this method's conduction edges were within about 0.8 eV, as often high as low. MgO's was about 3 eV too low, and that of an oxide of Al and Ti 1.5 eV too high. So a change in the barrier for electrons between insulators was no better than predicting none.", "caveats": ["By our own rule, a cell is partly crystallised if its cations' strongest Bragg peak is over half a perfect crystal's. Glassy ones have 0.15 to 0.4 of it, and some lie between.", "The hybrid's gaps of these glasses can miss those of real films by about 2 eV either way. Silica's is 9.9 eV against a measured 8.9 (Afanas'ev and Stesmans, 2000), and MgO's barriers on GaN are 2.3 eV for holes and 0.1 for electrons, against a measured 1.2 and 2.8 (Supardan and colleagues, 2019)."], "quench_ps": 13.8, "partly_crystallised": false, "density_g_cm3": 3.967, "optical_permittivity_zz": 3.677, "gap_ev": {"r2scan": 3.881, "hse06": 4.909, "dielectric_dependent_pbe0": 5.88, "dielectric_dependent_pbe0_with_vibrations": 5.793}, "cations": {"Mg": {"anions_around": 5.05, "median_bond_angstrom": 2.045}, "Nb": {"anions_around": 5.5, "median_bond_angstrom": 1.923}}, "largest_force_left_ev_angstrom": 0.019, "structure_from_learned_potential": {"lattice_angstrom": [[11.376, 0.0, 0.0], [0.0, 11.376, 0.0], [0.0, 0.0, 11.376]], "sites_fractional": [["Mg", 0.1762, 0.2677, 0.8275], ["O", 0.2386, 0.2235, 0.0858], ["O", 0.2919, 0.2953, 0.682], ["Nb", 0.6876, 0.339, 0.2889], ["O", 0.4607, 0.5371, 0.5616], ["Nb", 0.9063, 0.2712, 0.6797], ["O", 0.0492, 0.2182, 0.9607], ["O", 0.0674, 0.3835, 0.4597], ["Nb", 0.7233, 0.7835, 0.0886], ["O", 0.3182, 0.9556, 0.0155], ["O", 0.5265, 0.3155, 0.5827], ["O", 0.931, 0.0997, 0.0963], ["O", 0.8256, 0.2717, 0.828], ["Nb", 0.015, 0.6435, 0.9983], ["O", 0.9964, 0.7845, 0.4208], ["Mg", 0.5474, 0.9766, 0.5737], ["O", 0.8699, 0.9298, 0.5692], ["Nb", 0.3842, 0.0446, 0.8405], ["O", 0.0412, 0.3068, 0.1971], ["O", 0.0853, 0.7364, 0.1762], ["Nb", 0.3174, 0.5429, 0.9211], ["O", 0.1103, 0.807, 0.9492], ["O", 0.6254, 0.6898, 0.1701], ["Nb", 0.5398, 0.432, 0.6946], ["O", 0.5411, 0.3651, 0.0709], ["Mg", 0.1722, 0.3331, 0.3264], ["O", 0.5824, 0.3346, 0.8257], ["Mg", 0.913, 0.4291, 0.2062], ["O", 0.4972, 0.7935, 0.4662], ["Nb", 0.1922, 0.378, 0.5771], ["O", 0.8843, 0.7191, 0.0784], ["O", 0.2349, 0.402, 0.9228], ["Nb", 0.8907, 0.1361, 0.9249], ["Mg", 0.5251, 0.5447, 0.1715], ["Nb", 0.8605, 0.7606, 0.5685], ["O", 0.1497, 0.0571, 0.5329], ["Mg", 0.8168, 0.554, 0.7708], ["Mg", 0.4161, 0.2331, 0.0757], ["O", 0.169, 0.6205, 0.3541], ["O", 0.5023, 0.8975, 0.2611], ["O", 0.8341, 0.9843, 0.9179], ["O", 0.396, 0.6364, 0.2947], ["Mg", 0.8466, 0.9283, 0.757], ["O", 0.7957, 0.7445, 0.7187], ["O", 0.9564, 0.6245, 0.5681], ["Nb", 0.6734, 0.3475, 0.9674], ["Mg", 0.0138, 0.0218, 0.6257], ["O", 0.022, 0.8691, 0.721], ["O", 0.5018, 0.899, 0.8985], ["O", 0.6568, 0.9903, 0.4288], ["Mg", 0.1397, 0.3977, 0.0676], ["Mg", 0.9162, 0.4734, 0.4803], ["O", 0.5383, 0.2616, 0.3595], ["Mg", 0.464, 0.4105, 0.438], ["O", 0.2399, 0.4469, 0.2072], ["O", 0.7589, 0.3776, 0.1461], ["Mg", 0.3951, 0.1949, 0.5825], ["O", 0.2086, 0.5332, 0.6078], ["O", 0.3054, 0.7781, 0.1661], ["O", 0.686, 0.7428, 0.9316], ["O", 0.7411, 0.1911, 0.0052], ["Nb", 0.6019, 0.8176, 0.8029], ["Nb", 0.0923, 0.1635, 0.1268], ["O", 0.177, 0.1594, 0.3028], ["O", 0.5831, 0.4676, 0.3144], ["O", 0.4719, 0.1242, 0.9545], ["O", 0.2189, 0.7561, 0.6114], ["O", 0.9492, 0.1005, 0.7638], ["Nb", 0.2415, 0.611, 0.2147], ["Mg", 0.6556, 0.8295, 0.3576], ["O", 0.8747, 0.1743, 0.5543], ["O", 0.4211, 0.512, 0.7928], ["O", 0.2522, 0.6619, 0.822], ["O", 0.2563, 0.8898, 0.3701], ["O", 0.9166, 0.577, 0.3064], ["Nb", 0.1684, 0.8029, 0.76], ["O", 0.2491, 0.1214, 0.8434], ["Mg", 0.7645, 0.079, 0.1359], ["Mg", 0.5834, 0.6584, 0.561], ["O", 0.5049, 0.7347, 0.7039], ["Mg", 0.4954, 0.981, 0.0682], ["O", 0.7454, 0.4818, 0.924], ["Mg", 0.8219, 0.0545, 0.4397], ["O", 0.9766, 0.0217, 0.3605], ["O", 0.1845, 0.5997, 0.0365], ["O", 0.442, 0.0732, 0.4589], ["O", 0.1272, 0.9895, 0.1641], ["Nb", 0.1351, 0.0215, 0.3784], ["O", 0.8147, 0.3769, 0.3757], ["O", 0.6676, 0.9381, 0.1011], ["Nb", 0.3941, 0.8054, 0.3374], ["O", 0.9699, 0.6169, 0.8506], ["O", 0.2819, 0.9066, 0.7846], ["O", 0.3009, 0.3383, 0.4522], ["O", 0.7153, 0.1566, 0.2826], ["Nb", 0.9469, 0.7322, 0.2762], ["O", 0.7283, 0.7226, 0.4795], ["O", 0.4061, 0.5733, 0.0515], ["Mg", 0.1183, 0.6592, 0.512], ["O", 0.4746, 0.1094, 0.1873], ["O", 0.4513, 0.0685, 0.6921], ["Mg", 0.3486, 0.6305, 0.6629], ["O", 0.0693, 0.3069, 0.6942], ["O", 0.86, 0.4215, 0.6412], ["O", 0.6628, 0.9348, 0.7081], ["Nb", 0.545, 0.0987, 0.3344], ["O", 0.8046, 0.8223, 0.2587], ["O", 0.6624, 0.5367, 0.6779], ["Nb", 0.2003, 0.8705, 0.0766], ["O", 0.9916, 0.4971, 0.0672]]}, "structure_after_r2scan": {"lattice_angstrom": [[11.229, -0.133, -0.18], [-0.133, 11.399, -0.063], [-0.18, -0.063, 11.334]], "sites_fractional": [["Mg", 0.1846, 0.2629, 0.8228], ["O", 0.237, 0.2203, 0.1061], ["O", 0.293, 0.2947, 0.6773], ["Nb", 0.6834, 0.344, 0.2939], ["O", 0.4543, 0.5286, 0.5619], ["Nb", 0.9045, 0.2827, 0.6779], ["O", 0.0588, 0.2151, 0.9635], ["O", 0.0632, 0.3817, 0.4582], ["Nb", 0.7297, 0.7845, 0.0995], ["O", 0.3238, 0.9542, 0.012], ["O", 0.5206, 0.3062, 0.5759], ["O", 0.9349, 0.0731, 0.0751], ["O", 0.8372, 0.283, 0.8265], ["Nb", 0.0155, 0.6344, 0.0018], ["O", 0.037, 0.8204, 0.399], ["Mg", 0.5257, 0.9631, 0.5575], ["O", 0.8769, 0.9364, 0.5811], ["Nb", 0.3994, 0.0441, 0.8415], ["O", 0.0269, 0.2892, 0.1988], ["O", 0.0928, 0.7284, 0.1702], ["Nb", 0.3224, 0.5401, 0.9273], ["O", 0.1121, 0.8024, 0.9449], ["O", 0.6255, 0.7052, 0.1915], ["Nb", 0.5318, 0.419, 0.6928], ["O", 0.5314, 0.3433, 0.0561], ["Mg", 0.1656, 0.3192, 0.3262], ["O", 0.585, 0.3173, 0.8171], ["Mg", 0.9137, 0.4262, 0.2132], ["O", 0.5002, 0.7961, 0.4667], ["Nb", 0.1915, 0.385, 0.5758], ["O", 0.8891, 0.7166, 0.0865], ["O", 0.2285, 0.4039, 0.9223], ["Nb", 0.8933, 0.1379, 0.918], ["Mg", 0.5217, 0.5663, 0.197], ["Nb", 0.861, 0.7692, 0.5994], ["O", 0.1331, 0.0411, 0.5345], ["Mg", 0.8061, 0.5454, 0.7808], ["Mg", 0.4072, 0.2118, 0.0464], ["O", 0.1643, 0.6256, 0.357], ["O", 0.5021, 0.904, 0.2576], ["O", 0.8044, 0.0094, 0.8677], ["O", 0.3922, 0.6335, 0.301], ["Mg", 0.7885, 0.0346, 0.6937], ["O", 0.7817, 0.7261, 0.7334], ["O", 0.9621, 0.6497, 0.5515], ["Nb", 0.6669, 0.3418, 0.9673], ["Mg", 0.035, 0.9946, 0.6618], ["O", 0.0309, 0.8238, 0.7041], ["O", 0.4952, 0.8858, 0.8779], ["O", 0.6527, 0.994, 0.4247], ["Mg", 0.1308, 0.3781, 0.0614], ["Mg", 0.9223, 0.4895, 0.4791], ["O", 0.5323, 0.2627, 0.3505], ["Mg", 0.4582, 0.4044, 0.4354], ["O", 0.2198, 0.4445, 0.2093], ["O", 0.7488, 0.387, 0.1525], ["Mg", 0.3848, 0.1898, 0.5722], ["O", 0.2041, 0.5416, 0.611], ["O", 0.3134, 0.7727, 0.1628], ["O", 0.681, 0.749, 0.9447], ["O", 0.7607, 0.203, 0.0116], ["Nb", 0.6141, 0.8149, 0.796], ["Nb", 0.0923, 0.1502, 0.1349], ["O", 0.1648, 0.1419, 0.3101], ["O", 0.5827, 0.4732, 0.3261], ["O", 0.5149, 0.0977, 0.9505], ["O", 0.251, 0.7651, 0.6218], ["O", 0.9664, 0.1162, 0.7571], ["Nb", 0.2354, 0.6065, 0.2175], ["Mg", 0.6651, 0.8293, 0.3632], ["O", 0.8162, 0.1745, 0.5796], ["O", 0.4197, 0.5019, 0.7974], ["O", 0.2804, 0.6769, 0.8337], ["O", 0.2624, 0.8912, 0.3692], ["O", 0.9209, 0.5797, 0.312], ["Nb", 0.184, 0.8035, 0.7664], ["O", 0.31, 0.1677, 0.8857], ["Mg", 0.7757, 0.0882, 0.142], ["Mg", 0.5875, 0.6469, 0.5578], ["O", 0.5194, 0.7175, 0.7051], ["Mg", 0.5055, 0.9691, 0.0723], ["O", 0.7315, 0.4829, 0.9291], ["Mg", 0.8106, 0.0779, 0.4314], ["O", 0.9528, 0.0378, 0.3473], ["O", 0.1879, 0.6007, 0.0325], ["O", 0.4335, 0.0726, 0.448], ["O", 0.1258, 0.975, 0.1645], ["Nb", 0.109, 0.0022, 0.3812], ["O", 0.8163, 0.3792, 0.3827], ["O", 0.6836, 0.9408, 0.106], ["Nb", 0.3941, 0.809, 0.334], ["O", 0.9668, 0.6023, 0.8542], ["O", 0.2368, 0.9543, 0.7844], ["O", 0.2947, 0.3337, 0.4504], ["O", 0.7156, 0.1625, 0.285], ["Nb", 0.9603, 0.7324, 0.2782], ["O", 0.7332, 0.7301, 0.4927], ["O", 0.4131, 0.5613, 0.0614], ["Mg", 0.1318, 0.6845, 0.5149], ["O", 0.472, 0.1064, 0.1768], ["O", 0.4419, 0.0633, 0.6852], ["Mg", 0.3579, 0.6269, 0.6701], ["O", 0.0732, 0.3122, 0.689], ["O", 0.8709, 0.4345, 0.64], ["O", 0.6479, 0.9294, 0.6832], ["Nb", 0.5398, 0.098, 0.3273], ["O", 0.819, 0.8208, 0.2684], ["O", 0.6602, 0.518, 0.6741], ["Nb", 0.206, 0.865, 0.0748], ["O", 0.992, 0.4902, 0.0734]]}, "run_times": ["r²SCAN and HSE06 on the channel's crystal in our DFT code (8 atoms): 8 s on 16 vCPUs (Intel Xeon).", "melt and quench of the insulator on the channel with PET-MAD, 10 runs (279 atoms): 679 to 2,061 s each on 16 vCPUs (AMD EPYC, Intel Xeon).", "r²SCAN relaxation of the stack in our DFT code, 10 runs (375 atoms): 231 to 369 s each on 16 vCPUs (AMD EPYC, Intel Xeon).", "melt, quench and vibrations of the glass with PET-MAD, on its energy's gradient, 6 runs (110 atoms): 4,148 to 4,518 s each on 4 vCPUs (AMD EPYC).", "r²SCAN relaxation of the glass in our DFT code, 6 runs (110 atoms): 170 to 470 s each on 16 vCPUs (AMD EPYC, Intel Xeon).", "levels of the glass in our DFT code, once with HSE06 and twice with dielectric-dependent PBE0, 6 runs (110 atoms): 297 to 519 s each on 16 vCPUs (AMD EPYC)."]}